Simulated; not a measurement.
{"formula": "CsLiUI6", "space_group": "P-31c", "property": "magnetic ground state among collinear orders", "method": {"name": "r²SCAN+U (U = 1 eV on uranium)", "program": "dft", "known_error": "On oxides and halides of Ce and uranium we have tested it on only two measured magnets, which are too few to give its error."}, "notes": ["The moments are spins alone, and a site's is that within a sphere whose radius is about 0.4 of its atom's shortest bond.", "The values with spin–orbit coupling rest on a further run, with no atom moved and the spins started along c. All the others leave it out. A small change in an actinide's spin doesn't show that the coupling matters little.", "The moments on uranium are the spins alone, without the orbital moment, which opposes the spin and is usually as large or larger. The real moments on uranium, and their order, may be quite different, or they may vanish.", "In our tests on UO₂, CeO₂ and CeF₃, the gap in r²SCAN+U was about 1 to 3 eV too narrow (against the measured gaps in Chen and Kaltsoyannis, J. Phys. Chem. C 126, 11426, 2022; Lukens et al., Chemical Science, 2023; and Itoh et al., Journal of Luminescence, 2009).", "With spin–orbit coupling a gap in r²SCAN+U is usually too narrow, so it needn't be nearer the real one than the gap without.", "The nearest spins form triangles, whose three spins can't all be opposed. So a non-collinear order, which this search leaves out, may be lower."], "caution": "Some of these results are doubtful; see the notes after them.", "values": {"magnetic_order": "antiferromagnetic", "kind_of_order_is_decided_in_this_method": false, "net_moment_μB_per_formula_unit": 0.0, "site_moments_μB": {"U": [2.1, -2.1], "I": [0.03, -0.03]}, "with_spin_orbit": {"sizes_of_spin_moments_μB": {"U": 1.98}}, "without_it_on_the_same_k_points": {"sizes_of_spin_moments_μB": {"U": 2.1}}, "list_of_orders": [{"order": "the ground state's order (spins opposed in 2/3 of the U–U pairs at 7.71 Å and 2/3 at 9.96 Å)", "energy_meV_per_magnetic_atom": -0.3}, {"order": "spins opposed in 2/3 of the U–U pairs at 7.71 Å and 1/3 at 9.96 Å", "energy_meV_per_magnetic_atom": -0.3}, {"order": "spins opposed in 2/3 of the U–U pairs at 7.71 Å and half at 9.96 Å", "energy_meV_per_magnetic_atom": -0.3}, {"order": "parallel spins", "energy_meV_per_magnetic_atom": 0}]}, "structure": {"cell": {"a": 7.712, "c": 17.81}, "sites": [["Cs", "2b", 0, 0, 0], ["Li", "2c", "1/3", "2/3", 0.25], ["U", "2d", "2/3", "1/3", 0.25], ["I", "12i", 0.0007, 0.3606, 0.6516]], "relaxed_in": "r²SCAN+U (U = 1 eV on uranium)", "starting_structure": "a calculated one from the Alexandria database"}, "ground_state": {"method": "r²SCAN+U", "program": "dft", "energy_above_hull_meV_per_atom": 37}, "notes_on_the_results": {"notes": ["By their coarse meshes of k-points, the list's energies can be several meV off.", "The magnetic order is undecided, since the lowest states are too close to rank with confidence. One of them has a net moment of 2.0 μB per formula unit, and the values are for another. Spins are opposed in 2/3 of the U–U pairs at 7.71 Å and in 2/3 at 9.96 Å. The spins form alternating (110) layers, 3.9 Å apart. With its spins parallel, the net moment is 2.00 μB per formula unit, which counts the spin outside the spheres too. The spins lie 7.7 Å or more apart and hardly couple, so they would be paramagnetic at all but the lowest temperatures.", "This is the lowest state found from seven collinear starts. The list's distances and energies, per U, are from rougher runs with fewer k-points, on the structure relaxed from parallel spins. With the full k-points, and relaxed only where that promised a gain, this state lies 0.3 meV per U below parallel spins. Relaxing this order promised next to no gain, so its structure is the one to which the parallel start relaxed. In the rougher runs, an opposed order at −0.3 meV per U has a gap in r²SCAN+U that is 0.07 eV wider than parallel spins'. The list leaves out further states, from 0.0 up.", "The electrons with a U may settle in several states, and this is the lowest that a search found in this cell. A run that starts from free atoms' orbitals, with high parallel spins, ends instead in another insulating state. That lies 12 meV per atom above the lowest state that a search of the orbitals finds, with both on a starting guess that a learned potential had relaxed and DFT hadn't.", "The ground state's band edges weren't searched for again with spin–orbit coupling, so its gap with that may be too wide."]}}